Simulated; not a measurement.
{"reaction": "Y(NiPr2)3 → YH(NiPr2)2 + iPrN=CMe2", "what": "β-Hydride elimination from NiPr2 in tris(diisopropylamido)yttrium, in the gas", "ligands": {"NiPr2": "diisopropylamido"}, "about": "Each species is calculated as one uncharged molecule in vacuum, in its lowest form found, whatever its form in a real solid, liquid or vapour. Molecules are chosen to fill series, and some have never been made.", "series": ["β-Hydride elimination from NiPr2 in M(NiPr2)3, in the gas", "β-Hydride elimination from X in YX3, in the gas"], "method": {"program": "The DFT code, in Gaussian basis sets, with all electrons and scalar relativity (X2C).", "structures": "Shapes, conformers and spins were searched with the learned potential OrbMol-v2. The lowest few of each spin were then relaxed in PBE0-D3(BJ), which also gave the harmonic vibrations. That used x2c-TZVPPall on C and H, and the energies' basis on other atoms.", "energies": "Single points on those structures, each with a search for lower electronic states, in x2c-TZVPPall (quadruple zeta from K on) with added diffuse functions, and with no counterpoise correction. Open shells are unrestricted, and so is a singlet where that lowers it. Each species has the spin that is lowest in ωB97M-V, which is the main method. ωB97M(2) is a double hybrid.", "thermal_terms": "An ideal gas at 1 bar, of rigid rotors with PBE0-D3(BJ)'s unscaled harmonic vibrations. The entropy of modes under about 100 cm⁻¹ is damped by Grimme's formula. Only one conformer counts, so entropies and free energies of floppy molecules are rough. All the methods share these terms, and the spin–orbit shift.", "charges_and_bond_orders": "Intrinsic charges and spin populations come from the DFT code's own form of intrinsic atomic orbitals, and bond orders are Wiberg–Mayer indices in similar orbitals.", "spin_orbit_coupling": "Its shift is that of self-consistent two-component PBE0, in a triple-zeta basis with spin–orbit core potentials on heavy atoms. A light degenerate radical has its first-order lowering instead, and a free F, Cl or Br atom has its hydride's shift plus that lowering (an atom's from the DFT code's built-in PBE atom)."}, "check_against_measurements": "This kind of step is unchecked, as the check had no such case. On 16 measured enthalpies of reductive elimination (of H2, CH4, SiH4 or a halogen, mostly from groups 13 and 14), ωB97M-V is off by a mean of 11 kJ/mol (3.7%), and passes the marks that were set beforehand.", "check_of_the_search": "Of 139 random reactions that were searched again, with 2.5 times the effort and other random starts, 0 of 263 species and 2 of 32 saddles came out over 4 kJ/mol lower. The largest fall in a barrier was 41 kJ/mol (13%). The reaction enthalpies moved by a mean of 0.1 kJ/mol (0.04%). That leaves out 1 whose repeat hadn't ended.", "products_less_reactants": {"enthalpy_at_298_K_kJ_per_mol": {"ωB97M-V": 178.8, "PBE0-D3(BJ)": 184.6, "r²SCAN-D4": 177.2, "ωB97M(2)": 180.5}, "agreement": "The 4 values agree on its sign. They span 7 kJ/mol, or 4% of ωB97M-V's.", "its_parts_kJ_per_mol": {"ωB97M-V electronic energy": 198.3, "spin–orbit shift": 0.0, "PBE0-D3(BJ) zero-point energy": -21.7, "heating to 298 K": 2.2}, "PBE0-D3(BJ)_entropy_at_298_K_J_per_mol_K": 223, "ωB97M-V_Gibbs_energy_at_1_bar_kJ_per_mol": {"298 K": 112, "500 K": 65, "700 K": 18}, "D3(BJ)_dispersion's_part_of_PBE0's_value_kJ_per_mol": 40.7}, "barrier": {"path": "One step, in the reactant's spin, in which a hydrogen moves from the ligand's β carbon to the centre, through a four-membered ring. No other mechanism was searched, and one may be faster.", "search": "It's the lowest found in 48 tries with the learned potential OrbMol-v2, refined in PBE0-D3(BJ). It was followed downhill to both sides in PBE0-D3(BJ) too.", "check_against_measurements": "This reaction counts as unchecked, as the check had too few cases like it. A check on 9 measured activation energies (of β-hydride elimination from alkyls of B, Al and Ga, and of the decay of SiH4, Si2H6 and GeH4) missed its marks, as only 5 gave a saddle in PBE0. With ωB97M-V added for such saddles, 9 of the same cases give one, and ωB97M-V is off by a mean of 10 kJ/mol (6.3%), and most on Si2H6, whose saddle lies under its products. Its changes between like molecules are 83% off, and too few are clear for a verdict.", "notes": ["In enthalpy the saddle lies below the separate products, so parting those takes more than this barrier."], "from_the_separate_reactants_to_the_saddle_without_tunnelling": {"enthalpy_at_298_K_kJ_per_mol": {"ωB97M-V": 92.0, "PBE0-D3(BJ)": 96.5, "r²SCAN-D4": 85.9, "ωB97M(2)": 95.9}, "agreement": "The 4 values agree on its sign. They span 11 kJ/mol, or 12% of ωB97M-V's.", "its_parts_kJ_per_mol": {"ωB97M-V electronic energy": 105.8, "spin–orbit shift": 0.0, "PBE0-D3(BJ) zero-point energy": -12.6, "heating to 298 K": -1.2}, "PBE0-D3(BJ)_entropy_at_298_K_J_per_mol_K": -10, "ωB97M-V_Gibbs_energy_at_1_bar_kJ_per_mol": {"298 K": 95, "500 K": 95, "700 K": 95}, "D3(BJ)_dispersion's_part_of_PBE0's_value_kJ_per_mol": -1.2}, "saddle_in_PBE0-D3(BJ)": {"imaginary_wavenumber_cm⁻¹": 315, "breaking": [{"bond": "C–H", "length_Å": 2.036, "order": 0.17}, {"bond": "Y–N", "length_Å": 2.38, "order": 0.45}], "forming": [{"bond": "Y–H", "length_Å": 2.09, "order": 0.55}], "moving_hydrogen's_intrinsic_charge_e": -0.35, "centre's_intrinsic_charge_e": 1.09, "atoms_Å": "Y 0.000 0.000 0.000; C -0.429 3.302 -2.307; C 0.814 2.911 -1.527; C 1.690 1.971 -2.346; N 0.382 2.335 -0.251; C 1.173 2.395 0.787; C 2.507 3.078 0.791; C 0.563 2.225 2.150; H -1.066 3.963 -1.719; H -0.157 3.809 -3.235; H -1.010 2.415 -2.568; H 1.382 3.826 -1.322; H 2.595 1.686 -1.808; H 1.989 2.454 -3.278; H 1.142 1.058 -2.598; H 1.818 0.469 0.918; H 3.053 2.954 -0.139; H 2.351 4.150 0.958; H 3.114 2.697 1.610; H 1.303 1.891 2.873; H 0.178 3.206 2.458; H -0.281 1.531 2.165; C -2.434 -2.838 1.769; C -1.379 -1.777 2.070; C -0.011 -2.308 1.656; N -1.610 -0.509 1.406; C -2.872 0.123 1.718; C -3.010 1.429 0.949; C -3.066 0.393 3.210; H -2.195 -3.780 2.269; H -2.485 -3.022 0.692; H -3.425 -2.529 2.105; H -1.346 -1.647 3.164; H 0.248 -3.222 2.190; H 0.795 -1.590 1.877; H -0.002 -2.567 0.586; H -3.714 -0.517 1.399; H -3.983 1.887 1.136; H -2.928 1.270 -0.128; H -2.242 2.148 1.244; H -2.263 1.033 3.588; H -3.063 -0.527 3.797; H -4.019 0.896 3.391; C -0.993 -0.821 -4.169; C -1.180 -1.302 -2.731; C -2.358 -0.575 -2.108; N -0.004 -1.118 -1.904; C 1.184 -1.785 -2.401; C 2.321 -1.612 -1.406; C 0.990 -3.275 -2.673; H -0.198 -1.363 -4.683; H -0.737 0.242 -4.182; H -1.912 -0.959 -4.744; H -1.459 -2.367 -2.778; H -2.180 0.508 -2.103; H -2.534 -0.906 -1.080; H -3.275 -0.741 -2.676; H 1.520 -1.326 -3.348; H 2.108 -2.138 -0.469; H 3.252 -2.026 -1.798; H 2.516 -0.563 -1.165; H 1.933 -3.733 -2.982; H 0.260 -3.461 -3.461; H 0.644 -3.781 -1.767"}}, "rates": {"method": "Transition-state theory for this one path, with no tunnelling or recrossing. It's capped where the step or its reverse would outrun the collisions of hard spheres 5 Å across. It's the forward rate alone, in the high-pressure limit, so a small molecule at a reactor's pressure can be far slower, and a surface far faster. The rates aren't checked against measurements, and an error of 10 kJ/mol changes one 8-fold at 300 °C. The methods share their entropies, whose error can be tenfold too, and isn't in the spread.", "200 °C": {"log10_of_the_rate_per_s": {"ωB97M-V": 1.8, "PBE0-D3(BJ)": 1.1, "r²SCAN-D4": 1.9, "ωB97M(2)": 1.6}, "spread_across_methods_in_powers_of_ten": 0.8, "in_ωB97M-V": {"set_by": "the products' parting", "ΔH_kJ_per_mol": 178, "log10_of_the_prefactor_of_exp(−ΔH/RT)_per_s": 21.4}}, "300 °C": {"log10_of_the_rate_per_s": {"ωB97M-V": 4.4, "PBE0-D3(BJ)": 4.0, "r²SCAN-D4": 5.0, "ωB97M(2)": 4.0}, "spread_across_methods_in_powers_of_ten": 1.0, "in_ωB97M-V": {"set_by": "the saddle", "ΔH_kJ_per_mol": 92, "log10_of_the_prefactor_of_exp(−ΔH/RT)_per_s": 12.8}}, "400 °C": {"log10_of_the_rate_per_s": {"ωB97M-V": 5.8, "PBE0-D3(BJ)": 5.4, "r²SCAN-D4": 6.2, "ωB97M(2)": 5.5}, "spread_across_methods_in_powers_of_ten": 0.8, "in_ωB97M-V": {"set_by": "the saddle", "ΔH_kJ_per_mol": 92, "log10_of_the_prefactor_of_exp(−ΔH/RT)_per_s": 12.9}}}, "species": [{"species": "Y(NiPr2)3", "name": "tris(diisopropylamido)yttrium", "formula": "C18H42N3Y", "spin": "singlet", "starts_relaxed": {"by the learned potential": 72, "by DFT, until clearly higher": 2}, "in_PBE0-D3(BJ)": {"bonds_to_the_centre": [{"ligand": "NiPr2", "count": 3, "distances_Å": {"Y–N": 2.187}, "bond_order": 0.8, "relaxed_force_constant_N_per_m": 195, "ligand's_intrinsic_charge_e": -0.4}], "angles_degrees": {"N–Y–N": [116, 117, 118]}, "centre's_charge_e": {"intrinsic": 1.2, "Bader": 2.11}, "dipole_moment_D": 2.58, "highest_filled_level_eV": -5.04, "orbital_gap_eV": 4.6, "zero_point_energy_kJ_per_mol": 1523.3, "entropy_at_298_K_J_per_mol_K": 795, "strongest_harmonic_infrared_bands_[cm⁻¹,km/mol]": [[1210, 232], [1220, 160], [3037, 232], [3107, 197], [3119, 253]], "atoms_Å": "Y 0.000 0.000 0.000; C -0.234 2.637 -2.219; C 0.952 2.895 -1.305; C 2.252 2.786 -2.101; N 0.904 1.983 -0.183; C 1.715 2.379 0.949; C 1.147 3.564 1.728; C 1.878 1.188 1.891; H -1.176 2.788 -1.685; H -0.225 3.299 -3.088; H -0.205 1.606 -2.591; H 0.871 3.936 -0.953; H 3.127 2.914 -1.462; H 2.304 3.544 -2.888; H 2.317 1.801 -2.574; H 2.730 2.658 0.620; H 1.000 4.428 1.079; H 0.179 3.301 2.160; H 1.817 3.867 2.537; H 2.491 1.436 2.759; H 0.907 0.864 2.296; H 2.380 0.347 1.391; C -2.814 -2.417 1.726; C -1.609 -1.560 2.113; C -0.329 -2.310 1.752; N -1.590 -0.257 1.484; C -2.574 0.673 1.991; C -2.730 1.827 1.012; C -2.229 1.209 3.380; H -2.824 -3.361 2.276; H -2.787 -2.640 0.656; H -3.750 -1.900 1.938; H -1.614 -1.462 3.212; H -0.282 -3.290 2.228; H 0.565 -1.762 2.084; H -0.277 -2.505 0.669; H -3.558 0.182 2.069; H -3.448 2.566 1.374; H -3.077 1.466 0.041; H -1.773 2.339 0.869; H -1.303 1.789 3.338; H -2.087 0.401 4.100; H -3.020 1.858 3.764; C -1.102 -1.133 -4.141; C -1.298 -1.478 -2.666; C -2.505 -0.729 -2.125; N -0.149 -1.171 -1.844; C 1.102 -1.762 -2.267; C 2.197 -1.361 -1.281; C 1.062 -3.284 -2.375; H -0.292 -1.707 -4.594; H -0.865 -0.071 -4.252; H -2.011 -1.342 -4.709; H -1.539 -2.554 -2.615; H -2.365 0.352 -2.240; H -2.664 -0.944 -1.065; H -3.416 -0.999 -2.663; H 1.416 -1.372 -3.250; H 2.012 -1.801 -0.287; H 3.173 -1.737 -1.586; H 2.299 -0.269 -1.199; H 2.037 -3.682 -2.669; H 0.333 -3.614 -3.115; H 0.784 -3.725 -1.413"}}, {"species": "YH(NiPr2)2", "name": "bis(diisopropylamido)hydridoyttrium", "formula": "C12H29N2Y", "spin": "singlet", "starts_relaxed": {"by the learned potential": 48, "by DFT, until clearly higher": 2}, "in_PBE0-D3(BJ)": {"bonds_to_the_centre": [{"ligand": "H", "count": 1, "distances_Å": {"Y–H": 2.034}, "bond_order": 0.74, "relaxed_force_constant_N_per_m": 105, "ligand's_intrinsic_charge_e": -0.44}, {"ligand": "NiPr2", "count": 2, "distances_Å": {"Y–N": 2.158}, "bond_order": 0.88, "relaxed_force_constant_N_per_m": 204, "ligand's_intrinsic_charge_e": -0.37}], "angles_degrees": {"H–Y–N": [117, 119], "N–Y–N": [118]}, "centre's_charge_e": {"intrinsic": 1.17, "Bader": 2.06}, "dipole_moment_D": 3.1, "highest_filled_level_eV": -5.57, "orbital_gap_eV": 4.79, "zero_point_energy_kJ_per_mol": 1027.1, "entropy_at_298_K_J_per_mol_K": 631, "strongest_harmonic_infrared_bands_[cm⁻¹,km/mol]": [[484, 140], [1219, 196], [1351, 329], [1362, 188], [3120, 132]], "atoms_Å": "Y 0.000 0.000 0.000; H 1.561 0.989 -0.851; C -0.436 -3.496 0.289; C 0.012 -2.903 1.614; C -1.126 -2.970 2.631; N 0.494 -1.551 1.416; C 1.384 -1.086 2.465; C 1.435 0.441 2.462; C 2.799 -1.646 2.345; H -0.830 -4.507 0.416; H 0.399 -3.541 -0.414; H -1.230 -2.884 -0.153; H 0.830 -3.535 1.995; H -1.415 -4.002 2.842; H -0.843 -2.504 3.578; H -2.002 -2.443 2.245; H 0.988 -1.382 3.450; H 2.062 0.825 3.267; H 0.435 0.872 2.617; H 1.880 0.838 1.535; H 2.786 -2.736 2.308; H 3.266 -1.283 1.426; H 3.421 -1.349 3.194; C -0.519 -1.091 -2.889; C -1.925 -0.689 -2.463; C -2.505 0.323 -3.446; N -1.842 -0.198 -1.109; C -3.071 0.168 -0.449; C -4.040 -0.993 -0.253; C -2.705 0.774 0.904; H -0.492 -1.473 -3.910; H -0.126 -1.886 -2.244; H 0.161 -0.229 -2.853; H -2.551 -1.596 -2.515; H -2.536 -0.089 -4.458; H -3.524 0.607 -3.177; H -1.892 1.228 -3.458; H -3.604 0.952 -1.011; H -4.954 -0.666 0.250; H -3.574 -1.779 0.348; H -4.329 -1.430 -1.210; H -3.583 1.087 1.470; H -2.086 1.675 0.782; H -2.185 0.039 1.538"}}, {"species": "iPrN=CMe2", "name": "N-isopropyl-2-propanimine", "formula": "C6H13N", "smiles": "CC(C)=NC(C)C", "spin": "singlet"}], "run_times": ["search over shapes, conformers and spins, with the learned potential OrbMol-v2, 3 runs (20 to 64 atoms): 51 to 1,759 s each on 4 vCPUs (AMD EPYC).", "PBE0-D3(BJ) relaxations and vibrations, in the DFT code (64 atoms): 1,431 s on 32 vCPUs (AMD EPYC).", "single points in four functionals, with PBE0's charges and bond orders, in the DFT code, 2 runs (64 atoms): 370 to 565 s each on 32 vCPUs (AMD EPYC, Intel Xeon).", "PBE0-D3(BJ) relaxations and vibrations, in the DFT code (44 atoms): 997 s on 16 vCPUs (AMD EPYC).", "single points in four functionals, with PBE0's charges and bond orders, in the DFT code (44 atoms): 515 s on 16 vCPUs (AMD EPYC).", "PBE0-D3(BJ) relaxations and vibrations, in the DFT code (20 atoms): 37 s on 8 vCPUs (AMD EPYC).", "single points in four functionals, with PBE0's charges and bond orders, in the DFT code (20 atoms): 65 s on 8 vCPUs (AMD EPYC).", "PBE0 single points without and with spin–orbit coupling, in the DFT code, 2 runs (64 atoms): 33 to 69 s each on 32 vCPUs (AMD EPYC).", "PBE0 single points without and with spin–orbit coupling, in the DFT code (44 atoms): 62 s on 16 vCPUs (AMD EPYC).", "PBE0 single points without and with spin–orbit coupling, in the DFT code (20 atoms): 14 s on 4 vCPUs (AMD EPYC).", "search for the saddle point, with the learned potential OrbMol-v2 (64 atoms): 5,533 s on 4 vCPUs (AMD EPYC).", "PBE0-D3(BJ) saddle search and vibrations, in the DFT code (64 atoms): 1,645 s on 32 vCPUs (AMD EPYC)."]}